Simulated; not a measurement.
{"formula": "Ca2Ni12P7", "space_group": "P-6", "property": "electric field gradients and quadrupole couplings", "method": {"name": "r²SCAN", "program": "our DFT code", "known_error": "In our tests on 74 crystals, 83 quadrupole couplings of various elements lay typically 10% from the measured ones, and within 25% four times in five, though small ones can be far off."}, "notes": ["The gradients are for atoms at rest. Vzz is the tensor's principal value of largest size. A coupling is the size of eQVzz/h, for the isotope's tabulated quadrupole moment Q (Stone, IAEA, INDC(NDS)-0833, 2021). A site's number counts its element's sites in the structure's order.", "The gradient at Ni1, Ni2, Ni3 and Ni4 is less sure than the known error says. In our repeats of gradients over 0.3 × 10²¹ V/m² that passed our other checks, our DFT code's and VASP's sizes differed by over a quarter at 17 of 48 sites of Ni and 12 of 44 of Ir, against 4% of all others."], "structure": {"cell": {"a": 9.007, "c": 3.651}, "sites": [["Ca", "1a", 0, 0, 0], ["Ca", "1d", "1/3", "2/3", 0.5], ["Ni", "3j", 0.0989, 0.393, 0], ["Ni", "3j", 0.3929, 0.2118, 0], ["Ni", "3k", 0.0466, 0.7627, 0.5], ["Ni", "3k", 0.5472, 0.1201, 0.5], ["P", "1e", "2/3", "1/3", 0], ["P", "3j", 0.0744, 0.6294, 0], ["P", "3k", 0.2643, 0.038, 0.5]], "relaxed_in": "r²SCAN", "starting_structure": "a calculated one from the Materials Cloud three-dimensional crystals database, as copied in the data set Massive Atomic Diversity"}, "values": {"sites": {"Ca1": {"Vzz_1e21_V_per_m2": -0.3, "asymmetry": 0.0, "Vzz_axis": "along c", "isotope": "43Ca", "quadrupole_coupling_size_MHz": 0.293, "highest_NQR_line_MHz": 0.063}, "Ca2": {"Vzz_1e21_V_per_m2": -0.63, "asymmetry": 0.0, "Vzz_axis": "along c", "isotope": "43Ca", "quadrupole_coupling_size_MHz": 0.617, "highest_NQR_line_MHz": 0.132}, "Ni1": {"Vzz_1e21_V_per_m2": 2.5, "asymmetry": 0.43, "isotope": "61Ni", "quadrupole_coupling_size_MHz": 9.81, "highest_NQR_line_MHz": 5.05}, "Ni2": {"Vzz_1e21_V_per_m2": 1.47, "asymmetry": 0.25, "isotope": "61Ni", "quadrupole_coupling_size_MHz": 5.78, "highest_NQR_line_MHz": 2.92}, "Ni3": {"Vzz_1e21_V_per_m2": 1.86, "asymmetry": 0.03, "isotope": "61Ni", "quadrupole_coupling_size_MHz": 7.3, "highest_NQR_line_MHz": 3.65}, "Ni4": {"Vzz_1e21_V_per_m2": 1.18, "asymmetry": 0.52, "isotope": "61Ni", "quadrupole_coupling_size_MHz": 4.62, "highest_NQR_line_MHz": 2.41}, "P1": {"Vzz_1e21_V_per_m2": 3.32, "asymmetry": 0.0}, "P2": {"Vzz_1e21_V_per_m2": -2.78, "asymmetry": 0.35}, "P3": {"Vzz_1e21_V_per_m2": 1.2, "asymmetry": 0.17}}}, "ground_state": {"method": "r²SCAN", "program": "our DFT code", "energy_above_hull_meV_per_atom": 17, "magnetic_order": "none"}, "notes_on_the_results": {"notes": ["At Ni1, Ni2, Ni3, Ni4, P1, P2 and P3, a coarser mesh of k-points may change the gradient by up to a quarter, or by 0.04 × 10²¹ V/m² where it is small."]}, "run_times": {"this_property": ["Our DFT code, r²SCAN single point with electric field gradients, 2 runs (21 atoms): 32 s (504 k-points) and 48 s (833 k-points) on 16 vCPUs (AMD EPYC)."]}}